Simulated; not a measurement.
{"formula": "RhPdZnAl", "space_group": "P4mm", "property": "plasma frequency and Fermi velocity", "method": {"name": "r²SCAN", "program": "The DFT code and BoltzTraP2 26.3.1", "known_error": "In our tests on 28 metals, its plasma frequencies missed the measured ones by 13% in the median and were mostly too high, most of all in the magnets Fe and FeSn, at 1.7 and 2.6 times the measured."}, "notes": ["BoltzTraP2 interpolated the bands from 324 irreducible k-points. The sums over the Fermi surface are at 300 K, without spin–orbit coupling. The plasma frequency is Drude's, unscreened. All electrons are taken to have one mean free path λ, which isn't calculated. Correlations that make electrons heavier are left out."], "structure": {"cell": {"a": 3.022, "c": 5.955}, "sites": [["Rh", "1a", 0, 0, 0], ["Pd", "1a", 0, 0, 0.4887], ["Zn", "1b", 0.5, 0.5, 0.7481], ["Al", "1b", 0.5, 0.5, 0.2322]], "relaxed_in": "r²SCAN", "starting_structure": "a calculated one from the Alexandria database"}, "values": {"plasma_frequency_eV": 5.53, "rms_fermi_velocity_1e5_m_per_s": 7.62, "resistivity_times_mean_free_path_1e-16_ohm_m2": 13.7, "lowest_plasma_frequency_eV": 4.76, "highest_plasma_frequency_eV": 5.88, "resistivity_times_mean_free_path_along_best_axis_1e-16_ohm_m2": 11.8, "resistivity_times_mean_free_path_along_worst_axis_1e-16_ohm_m2": 19.9}, "ground_state": {"method": "r²SCAN", "program": "dft", "energy_above_hull_meV_per_atom": 54, "magnetic_order": "none"}, "notes_on_the_results": {"notes": ["The plasma frequency is 5.88 eV in the ab plane and 4.76 along c, with a root mean square of 5.53. On their own k-mesh, these sums have 0.27 states per eV and atom at the Fermi level.", "The resistivity times λ is 11.8 × 10⁻¹⁶ Ω m² in the ab plane and 19.9 along c, with a harmonic mean of 13.7."]}, "run_times": {"this_property": ["r²SCAN single point with band energies, 3 runs (4 atoms, 810 k-points): from 12 s (bands at 135 k-points) to 15 s (bands at 320 k-points) on 4 vCPUs (AMD EPYC), summing to 40 s.", "BoltzTraP2, band interpolation and Boltzmann transport, 2 runs (4 atoms, 5 bands): 11 s (135 irreducible k-points) and 12 s (324 irreducible k-points) on 4 vCPUs (AMD EPYC).", "Together these used 4.2 vCPU-minutes."]}}